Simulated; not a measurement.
{"formula": "La5Ru2Sn", "space_group": "I4/mcm", "property": "Mössbauer parameters", "of": {"nucleus": "99Ru"}, "method": {"name": "r²SCAN", "program": "dft", "known_error": "In our tests its isomer shifts missed 11 measured ones by 0.06 mm/s on average, of a range of 1.9."}, "notes": ["The parameters are for atoms at rest. Velocities are for the γ ray of 89.4 keV. The coupling is eQVzz, for the excited level's tabulated quadrupole moment Q of +231 mb (Stone, IAEA, INDC(NDS)-0833, 2021).", "The isomer shift is against Ru metal, from the density at the nucleus by a straight line that is fitted to the measured shifts of 11 sites. Four of those are complex ions, which we calculated in salts of our own choice. We haven't compared this nucleus's calculated couplings with measured ones.", "Spin–orbit coupling is left out, which can move the gradients at and beside Sn. In our tests it moved some heavy elements' by next to nothing, and Bi's in Bi₂Se₃ by over half."], "values": {"sites": {"Ru": {"isomer_shift_mm_per_s": 0.21, "quadrupole_coupling_mm_per_s": -0.16, "Vzz_1e21_V_per_m2": -2.11, "asymmetry": 0.42, "Vzz_axis": "at right angles to c"}}}, "structure": {"cell": {"a": 8.04, "c": 14.301}, "sites": [["La", "4c", 0, 0, 0], ["La", "16l", 0.162, 0.662, 0.1305], ["Ru", "8h", 0.3509, 0.8509, 0], ["Sn", "4a", 0, 0, 0.25]], "relaxed_in": "r²SCAN", "starting_structure": "a calculated one from the Alexandria database"}, "ground_state": {"method": "r²SCAN", "program": "dft", "energy_above_hull_meV_per_atom": 30, "magnetic_order": "none"}, "notes_on_the_results": {"notes": ["By Löwdin's projections, Ru's d orbitals hold 7.52 electrons, and dxy + dx²−y² − (dxz + dyz)/2 − dz² is +0.08, with z along the axis of Vzz. These counts move charge from anions to cations, so they compare only between sites with like neighbours, and to about 0.03 electron. A positive imbalance makes Vzz more positive, but uneven p orbitals, which aren't counted, often outweigh it."]}, "run_times": {"this_property": ["r²SCAN single point with electric field gradients (16 atoms, 432 k-points): 21 s on 16 vCPUs (AMD EPYC).", "r²SCAN single point with electric field gradients (16 atoms, 200 k-points): 33 s on 4 vCPUs (AMD EPYC).", "r²SCAN single point (16 atoms, 200 k-points): 50 s on 4 vCPUs (AMD EPYC).", "Together these used 11 vCPU-minutes."]}}